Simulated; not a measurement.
{"formula": "Y7PdSe5", "space_group": "Cmcm", "property": "orbital make-up of the electronic states", "method": {"name": "r²SCAN+rVV10, with Löwdin's projections of the states", "program": "our DFT code", "known_error": "In our tests on 61 crystals, our DFT code and VASP agreed within 0.05 eV on a centre and 1 point on a share nine times in ten, but another choice of orbitals often changes a share by 10 to 60% of itself, and typically moves a centre by 0.1 eV, or by 0.3 for an early metal's d and 0.7 for a metal's p."}, "notes": ["Our DFT code projects the states on free atoms' orbitals, made orthogonal by Löwdin's method, and our own script averages over energy, so counts and shares are approximate.", "A shell's centre is the mean energy of the middle 80% of its filled states, over all its element's atoms, and its marks are the means around their 10% and 90% points. Its count includes its share of the bonds, so a formally empty shell has one too.", "Energies are from the Fermi level, and states are counted down to −12 eV, or −17 for Y 4d and Se 4p. A shell may have gaps between its marks, so its centre is a mean and needn't be a level. Weight in a distant band can pull a mark far out, and the centre too.", "Densities of states are of both spins, and are converged to about 5%, except beside narrow peaks and in dips. Those at the Fermi level are averaged over about 0.1 eV, so beside a steep edge they take in its tail.", "The rest of the states lies in shells that aren't named, such as most elements' outer s, or in no orbital, as between the atoms. Most metals' empty p shells aren't projected on, so their neighbours' counts and shares take in part of that weight.", "The d shell of Y is wide enough to take in part of the neighbours' states, so its weight in the filled states and at the Fermi level can be too high.", "These states are calculated without spin–orbit coupling, which would split Se 4p."], "structure": {"cell": {"a": 3.96, "b": 13.285, "c": 24.321}, "sites": [["Y", "4c", 0, 0.4627, 0.25], ["Y", "8f", 0, 0.0896, 0.6154], ["Y", "8f", 0, 0.1984, 0.1806], ["Y", "8f", 0, 0.3611, 0.5377], ["Pd", "4c", 0, 0.8046, 0.25], ["Se", "4a", 0, 0, 0], ["Se", "8f", 0, 0.2782, 0.0712], ["Se", "8f", 0, 0.4453, 0.6429]], "relaxed_in": "r²SCAN+rVV10", "starting_structure": "a calculated one from the Alexandria database"}, "values": {"filled_shells": {"Y 4d": {"electrons_per_atom": 2.1, "centre_eV": -3.02, "lower_mark_eV": null, "upper_mark_eV": -0.3}, "Pd 4d": {"electrons_per_atom": 9.2, "centre_eV": -3.3, "lower_mark_eV": -3.7, "upper_mark_eV": -3.1}, "Se 4p": {"electrons_per_atom": 4.6, "centre_eV": -5.13, "lower_mark_eV": -6.3, "upper_mark_eV": -4.1}}, "states_at_the_fermi_level_per_eV_per_atom": 0.44, "mean_states_per_eV_per_atom_in_ranges_from_the_fermi_level": {"−1.5 to 0 eV": 0.46, "−0.3 to 0 eV": 0.44, "0 to 0.3 eV": 0.52, "0 to 1.5 eV": 0.66}, "shares_at_the_fermi_level_percent": {"Y 4d": 81, "Se 4p": 6, "Pd 4d": 3, "the rest": 11}, "states_at_the_fermi_level_per_eV_per_atom_of_its_element": {"Y 4d": 0.66, "Pd 4d": 0.15, "Se 4p": 0.068}}, "ground_state": {"method": "r²SCAN+rVV10", "program": "our DFT code", "energy_above_hull_meV_per_atom": 13, "magnetic_order": "none"}, "notes_on_the_results": {"notes": ["Part of Y 4d lies far down, among the s bands, which pull its lower mark down to −9.1 eV, so that isn't given as a value.", "Within 1.5 eV of the Fermi level the density of states, per eV and atom and averaged over about 0.1 eV, is highest (1.04) at the upper end of that range. Within 1.5 eV of the Fermi level it is lowest (0.084) at the lower end of that range."]}, "run_times": {"this_property": ["Our DFT code, r²SCAN+rVV10 single point with density of states (26 atoms, 243 k-points, 867-point k-mesh for the density of states): 4.0 min on 16 vCPUs (Intel Xeon)."]}}